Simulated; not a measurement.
{"title": "HF breaking the Si–Ge back bond of (*Ge)(*Si)(*SiH)SiF, with H₂O as the proton's relay, on Si(100)-(2×1), with one H on each dimer atom", "sort": "cleavage of a back bond", "process": "chemical etching, by neutral molecules or atoms in a vacuum, with no ions, light or solvent", "equation": "(*Ge)(*Si)(*SiH)SiF + HF(g) + H₂O(g) → (*Si)(*SiH)SiF₂ + *GeH + H₂O(g)", "notation": "A star marks an atom that is bound to the rest of the solid, a dot a dangling bond, and (g) one molecule or atom in the gas.", "surface": "Si(100)-(2×1), with one H on each dimer atom. Ge took the place of one of the Si atoms that bind the reacting atom to the solid. On the reacting Si atom, F took the place of H.", "molecules": ["HF, hydrogen fluoride", "H₂O, water"], "series": [{"series": "A molecule breaks one of a surface atom's bonds (the etchant: HF; the surface: Si(100)-(2×1), with one H on each dimer atom; the site: 1; the bond: to *Ge (a back bond); the atom's end groups: F; the atom's bonds to the solid: 3; the atom's replaced neighbours: 1 Ge)", "what_changes": "the proton's relay", "here": "H₂O"}, {"series": "A molecule breaks one of a surface atom's bonds (the etchant: HF; the proton's relay: H₂O; the surface: Si(100)-(2×1), with one H on each dimer atom; the site: 1; the atom's end groups: F; the atom's bonds to the solid: 3; the atom's replaced neighbours: 1 Ge; the kind of bond: one to the solid)", "what_changes": "the bond", "here": "to *Ge (a back bond)"}, {"series": "A molecule breaks one of a surface atom's bonds (the etchant: HF; the proton's relay: H₂O; the surface: Si(100)-(2×1), with one H on each dimer atom; the site: 1; the atom's end groups: F; the atom's bonds to the solid: 3; the kind of bond: one to the solid)", "what_changes": "the atom's replaced neighbours, and where an atom has unlike bonds the one that breaks", "here": "1 Ge, bond to *Ge (a back bond)"}], "method": {"slab": "The slab was cut from the bulk crystal, with 7 atomic layers and an H-capped back. The lowest 2 layers and their H are held. For this record DFT relaxed all but the 32 held atoms of the slab's 80 (GeSi₅₅H₂₃F), in a periodic cell of 10.87 by 10.87 Å at 90° (1.18 nm²) that is 25 Å high.", "dft": "Plane-wave PAW DFT, with a cutoff of 570 eV (around which the plane waves fade out), a 2×2 mesh of k-points shifted from Γ by 0.5 and 0.5 of a step, Gaussian smearing of 0.01 eV and a dipole correction. Each gas is one molecule in a box, at the same cutoff. Structures were converged on r²SCAN+rVV10's own forces, to 0.03 eV/Å unless a doubt says otherwise, by our optimiser, in which a learned potential only chooses the next point. Each energy is then a single point with a search for lower electronic states, magnetic ones included. The values in HSE06-D3(BJ), rev-vdW-DF2, RPBE and ωB97M-V are such single points on r²SCAN+rVV10's structures, and not those methods' own minima or saddles. RPBE has no dispersion term, so can put a state that dispersion binds, as it does a large adsorbed molecule, far too high.", "search": "Paths were searched with the potential PET-MAD (PET-MAD-S 1.6, learned from r²SCAN without spin), with D3(BJ) added. From 1 choice of reacting atoms it relaxed 179 poses with the bonds half made, tried to climb from 26 of them to saddles, and drove the bonds from 16 other starts, and found 32 paths, repeats included. 6 of the lowest paths were then tried in DFT. The record gives one that runs downhill from the gas if there is one, and otherwise the lowest, preferring those without side reactions. Each saddle has a negative curvature in DFT, and was followed down on both sides. A lower path, or another reaction altogether, may exist. Any barrier between the gas and the path's start wasn't searched for in DFT. Beside those counts, a second search from 40 new starts, with another learned potential, offered DFT two further paths. The lowest product was also sought by a second search, from new starts.", "zero_point_terms": "They are harmonic, from the vibrations of 15 atoms at and around the reacting bonds, with all the others held.", "warnings": "The optimiser's points go through the program's interface for dynamics, which can warn of a trajectory's energy whenever the search jumps to an unrelated structure. A real change of electronic state at a given structure shows against its single point, and is then listed as a doubt."}, "known_errors": ["Where 17 saddles from the same search were set against experiments, mostly for small molecules on silicon and metals, r²SCAN+rVV10's energy from the gas was off by 0.38 eV on average (70% of their mean size), and too low in 16. Against seven measured activation energies of eliminations from silanes, halodisilanes and germanes in the gas, r²SCAN+rVV10 with zero-point terms was off by 0.18 eV on average (8%), and missed our mark on the changes between like reactions (0.28 eV off, or about 100% of their mean size). On those molecules ωB97M-V (7%) and CCSD(T) (5%) met our marks. The highest step of one atom's removal didn't predict the measured activation energies of eight whole etches of Si and SiO₂, and missed our mark. Three of those, all by halogens or their atoms, had a stage for which no path to a stable product was found, and the other five were off by 0.8 eV on average (about 80%).", "In a random 44 steps with a whole barrier, a harder search from another seed moved that by a mean 0.04 eV (3%), and lowered no highest saddle by over 0.05 eV, but in two it found only a barrier 0.3 or 0.5 eV (5 or 48%) higher. Of eight with a partial or stray path, it lowered one by 1.05 eV (75% of those barriers' mean). Of 11 with no barrier, it gave a saddle in one. ", "Energies are electronic ones, extrapolated to no smearing, with no zero-point, thermal or entropy terms and no spin–orbit coupling. They hold for this slab and coverage, and the slab's size wasn't varied for this case."], "doubts": ["This is the flat monohydride, whereas a wafer that was last cleaned in HF is rougher and richer in H.", "Some of these results are doubtful; see the notes after them."], "reacting_bonds": {"mechanism_searched": "The reacting Si atom gains F, and the Ge atom from which it parts gains H. The proton goes by way of H₂O, which takes it and gives up one of its own.", "site_and_mechanism": "by a relay", "bonds_to_form": ["Si49–F81", "O83–H82", "Ge48–H84"], "bonds_to_break": ["F81–H82", "O83–H84", "Si49–Ge48"]}, "outcome": "One saddle was found on the path.", "values": [{"quantity": "barrier, for a later part of the step", "definition": "The energy of the saddle less that of the adsorbed complex. The path itself starts 0.85 eV above the latter, and no barrier between those two was calculated.", "eV": {"r²SCAN+rVV10": 1.07, "HSE06-D3(BJ)": 1.23, "rev-vdW-DF2": 1.06, "RPBE": 1.2, "ωB97M-V": 1.28}, "agreement": "The slab's 4 methods with dispersion span 0.22 eV, or 21% of r²SCAN+rVV10's value.", "zero_point_term_to_add_eV": {"r²SCAN+rVV10": -0.11}}, {"quantity": "saddle's energy from the gas, for a later part of the step", "definition": "The energy of the saddle less that of the reactants apart. It's negative where the saddle lies below the gas's level.", "eV": {"r²SCAN+rVV10": 0.15, "HSE06-D3(BJ)": 0.44, "rev-vdW-DF2": 0.27, "RPBE": 1.15, "ωB97M-V": 0.42}, "agreement": "The slab's 4 methods with dispersion agree on the sign, and span 0.29 eV, or 193% of r²SCAN+rVV10's value. RPBE, without dispersion, has the same sign as r²SCAN+rVV10.", "zero_point_term_to_add_eV": {"r²SCAN+rVV10": 0.07}}, {"quantity": "reverse barrier, for a part of the step", "definition": "The energy of the saddle less that of the path's end.", "eV": {"r²SCAN+rVV10": 1.23, "HSE06-D3(BJ)": 1.25, "rev-vdW-DF2": 1.15, "RPBE": 1.24, "ωB97M-V": 1.5}, "agreement": "The slab's 4 methods with dispersion span 0.35 eV, or 28% of r²SCAN+rVV10's value.", "zero_point_term_to_add_eV": {"r²SCAN+rVV10": -0.01}}, {"quantity": "adsorption energy", "definition": "The energy of the adsorbed complex less that of the reactants apart. It's negative where the gas binds, before it reacts. Only places near the reacting sites were searched.", "eV": {"r²SCAN+rVV10": -0.91, "HSE06-D3(BJ)": -0.79, "rev-vdW-DF2": -0.8, "RPBE": -0.06, "ωB97M-V": -0.86}, "agreement": "The slab's 4 methods with dispersion agree on the sign, and span 0.12 eV, or 13% of r²SCAN+rVV10's value. RPBE, without dispersion, has the same sign as r²SCAN+rVV10.", "zero_point_term_to_add_eV": {"r²SCAN+rVV10": 0.18}}, {"quantity": "reaction energy", "definition": "The energy of the products apart less that of the reactants apart. It's negative where the step releases energy. The surface after was relaxed from this path's end, and may not be in its lowest form.", "eV": {"r²SCAN+rVV10": -0.73, "HSE06-D3(BJ)": -0.5, "rev-vdW-DF2": -0.58, "RPBE": -0.19, "ωB97M-V": -0.7}, "agreement": "The slab's 4 methods with dispersion agree on the sign, and span 0.23 eV, or 32% of r²SCAN+rVV10's value. RPBE, without dispersion, has the same sign as r²SCAN+rVV10.", "zero_point_term_to_add_eV": {"r²SCAN+rVV10": 0.01}}, {"quantity": "reaction energy before anything leaves", "definition": "The energy of the path's end less that of the reactants apart.", "eV": {"r²SCAN+rVV10": -1.08, "HSE06-D3(BJ)": -0.81, "rev-vdW-DF2": -0.88, "RPBE": -0.09, "ωB97M-V": -1.08}, "agreement": "The slab's 4 methods with dispersion agree on the sign, and span 0.27 eV, or 25% of r²SCAN+rVV10's value. RPBE, without dispersion, has the same sign as r²SCAN+rVV10.", "zero_point_term_to_add_eV": {"r²SCAN+rVV10": 0.08}}, {"quantity": "desorption energy of what leaves", "definition": "The energy of the products apart less that of the path's end. It includes the surface's relaxation afterwards, and no barrier to it was searched for.", "eV": {"r²SCAN+rVV10": 0.35, "HSE06-D3(BJ)": 0.31, "rev-vdW-DF2": 0.3, "RPBE": -0.1, "ωB97M-V": 0.38}, "agreement": "The slab's 4 methods with dispersion agree on the sign, and span 0.08 eV, or 23% of r²SCAN+rVV10's value. RPBE, without dispersion, has the opposite sign to r²SCAN+rVV10.", "zero_point_term_to_add_eV": {"r²SCAN+rVV10": -0.06}}], "notes": ["A separate search over sites and conformers found no product of this equation alone that lies more than 0.05 eV below this path's.", "No rate is given, since the barrier or the vibrations that were calculated don't support one.", "HSE06-D3(BJ)'s values are less sure, since the program warned of the saddle (dispersion reference change)."], "states": {"about": "All of these are r²SCAN+rVV10's, unless a key names another method. An atom's number is its place in the cell, and a bonded neighbour is any atom within about 1.3 times the sum of the covalent radii, which at a saddle can be a mere contact. Energies count from the surface before the step, with any arriving gas far away. An imaginary wavenumber is from DFT's curvature along a direction that the optimiser's model gave, so its size is a lower limit. Stiff vibrations are the harmonic ones above 1300 cm⁻¹, of the atoms around the reacting bonds alone. Bader's charges are left out where their basins were doubtful, and on a slab with covalent bonds between like atoms, where their signs can mislead. Löwdin's are on another scale, and are too positive by the electrons that their orbitals miss, as their mean shows. A slab's gap and edges are those of the whole thin slab at its k-points, surface states and underside included, so they aren't the material's own. Those points omit Γ, so they can overstate even the slab's gap, and serve only to compare states. Where a molecule has no bound empty level, its LUMO is a state of its box. The dipole is the whole cell's, and is positive where its positive end is on top.", "in_order": [{"state": "the surface before the step", "is": "a minimum", "lengths_Å": {"Si49–Ge48": 2.39}, "stiff_vibrations_per_cm": [2160, 2167], "bonded_neighbours_Å": {"Ge48": "Si49 2.39, Si56 2.39, Si36 2.40, Si33 2.41", "Si49": "F80 1.61, Si41 2.35, Si52 2.41, Ge48 2.39"}, "loewdin_charges_e": {"Ge48": -0.13, "Si49": 0.72, "mean of all atoms": 0.04}, "gap_eV": {"r²SCAN+rVV10": 1.65, "HSE06-D3(BJ)": 2.08}, "band_edges_from_the_vacuum_eV": {"r²SCAN+rVV10": {"highest_filled": -5.41, "lowest_empty": -3.76}, "HSE06-D3(BJ)": {"highest_filled": -5.66, "lowest_empty": -3.58}}, "dipole_e_Å": -0.09}, {"state": "the first arriving gas", "is": "a molecule of HF", "lengths_Å": {"F81–H82": 0.92}, "stiff_vibrations_per_cm": [4095], "bonded_neighbours_Å": {"F81": "H82 0.92", "H82": "F81 0.92"}, "loewdin_charges_e": {"F81": -0.46, "H82": 0.53, "mean of all atoms": 0.04}, "homo_lumo_gap_eV": {"r²SCAN+rVV10": 9.73, "HSE06-D3(BJ)": 10.74}}, {"state": "the second arriving gas", "is": "a molecule of H₂O", "lengths_Å": {"O83–H84": 0.96}, "stiff_vibrations_per_cm": [1643, 3811, 3912], "bonded_neighbours_Å": {"O83": "H84 0.96, H85 0.96", "H84": "O83 0.96"}, "loewdin_charges_e": {"O83": -0.73, "H84": 0.43, "mean of all atoms": 0.04}, "homo_lumo_gap_eV": {"r²SCAN+rVV10": 7.22, "HSE06-D3(BJ)": 7.97}}, {"state": "the adsorbed complex", "is": "a minimum off the path, the lowest that was found with the gas whole, which may lie at another site", "energy_eV": -0.91, "lengths_Å": {"O83–H82": 1.5, "F81–H82": 0.98, "O83–H84": 0.97, "H85–F80": 1.86, "F81–Si56": 2.78}, "stiff_vibrations_per_cm": [1649, 2161, 2183, 2881, 3664, 3749], "bonded_neighbours_Å": {"Si56": "H79 1.49, Si47 2.35, Si51 2.39, Ge48 2.40", "F80": "Si49 1.64", "F81": "H82 0.98", "H82": "F81 0.98", "O83": "H84 0.97, H85 0.97", "H84": "O83 0.97", "H85": "O83 0.97"}, "loewdin_charges_e": {"Si56": 0.22, "F80": -0.48, "F81": -0.48, "H82": 0.45, "O83": -0.65, "H84": 0.42, "H85": 0.42, "mean of all atoms": 0.04}, "gap_eV": {"r²SCAN+rVV10": 1.64, "HSE06-D3(BJ)": 2.07}, "dipole_e_Å": 0.0}, {"state": "the path's start", "is": "a minimum", "energy_eV": -0.06, "lengths_Å": {"Si49–F81": 1.75, "O83–H82": 1.07, "Ge48–H84": 3.4, "F81–H82": 1.31, "O83–H84": 0.97, "Si49–Ge48": 2.59}}, {"state": "the saddle", "is": "a saddle", "energy_eV": 0.15, "lengths_Å": {"Si49–F81": 1.64, "O83–H82": 0.98, "Ge48–H84": 1.91, "F81–H82": 1.69, "O83–H84": 1.15, "Si49–Ge48": 3.18}, "angles_deg": {"H82–F81–Si49": 130, "Ge48–Si49–F81": 80, "F81–H82–O83": 135, "H84–O83–H82": 99, "O83–H84–Ge48": 163, "Si49–Ge48–H84": 67}, "imaginary_wavenumber_per_cm": 225, "stiff_vibrations_per_cm": [1514, 1575, 2141, 2153, 3288, 3506], "bonded_neighbours_Å": {"Ge48": "H84 1.91, Si36 2.40, Si56 2.41, Si33 2.42", "Si49": "F80 1.63, F81 1.64, Si52 2.37, Si41 2.40", "F81": "Si49 1.64", "H82": "O83 0.98", "O83": "H82 0.98, H85 0.99, H84 1.15", "H84": "O83 1.15, Ge48 1.91"}, "loewdin_charges_e": {"Ge48": -0.35, "Si49": 1.09, "F81": -0.48, "H82": 0.45, "O83": -0.51, "H84": 0.29, "mean of all atoms": 0.04}, "gap_eV": {"r²SCAN+rVV10": 1.45, "HSE06-D3(BJ)": 1.84}, "dipole_e_Å": 0.15}, {"state": "the path's end", "is": "a minimum", "energy_eV": -1.08, "lengths_Å": {"Si49–F81": 1.62, "O83–H82": 0.97, "Ge48–H84": 1.55, "F81–H82": 1.89, "O83–H84": 3.01, "Si49–Ge48": 3.53}, "stiff_vibrations_per_cm": [1630, 1991, 2155, 2195, 3745, 3866], "bonded_neighbours_Å": {"Ge48": "H84 1.55, Si36 2.37, Si33 2.38, Si56 2.38", "Si49": "F81 1.62, F80 1.62, Si52 2.38, Si41 2.41", "F81": "Si49 1.62", "H82": "O83 0.97", "O83": "H85 0.96, H82 0.97", "H84": "Ge48 1.55"}, "loewdin_charges_e": {"Ge48": 0.05, "Si49": 1.17, "F81": -0.47, "H82": 0.41, "O83": -0.72, "H84": -0.07, "mean of all atoms": 0.04}, "gap_eV": {"r²SCAN+rVV10": 1.75, "HSE06-D3(BJ)": 2.19}, "dipole_e_Å": 0.01}, {"state": "the surface after the step", "is": "a minimum", "lengths_Å": {"Si49–F81": 1.6, "Ge48–H84": 1.54, "Si49–Ge48": 3.52}, "stiff_vibrations_per_cm": [2015, 2156, 2180], "bonded_neighbours_Å": {"Ge48": "H84 1.54, Si36 2.37, Si33 2.38, Si56 2.38", "Si49": "F81 1.60, F80 1.62, Si52 2.39, Si41 2.41", "F81": "Si49 1.60", "H84": "Ge48 1.54"}, "loewdin_charges_e": {"Ge48": 0.03, "Si49": 1.2, "F81": -0.47, "H84": -0.07, "mean of all atoms": 0.04}, "gap_eV": {"r²SCAN+rVV10": 1.75, "HSE06-D3(BJ)": 2.19}, "band_edges_from_the_vacuum_eV": {"r²SCAN+rVV10": {"highest_filled": -5.57, "lowest_empty": -3.82}, "HSE06-D3(BJ)": {"highest_filled": -5.84, "lowest_empty": -3.65}}, "dipole_e_Å": -0.18}, {"state": "the leaving gas", "is": "a molecule of H₂O", "lengths_Å": {"O83–H82": 0.96}, "stiff_vibrations_per_cm": [1643, 3811, 3913], "bonded_neighbours_Å": {"H82": "O83 0.96", "O83": "H82 0.96, H85 0.96"}, "loewdin_charges_e": {"H82": 0.43, "O83": -0.73, "mean of all atoms": 0.04}, "homo_lumo_gap_eV": {"r²SCAN+rVV10": 7.22, "HSE06-D3(BJ)": 7.97}}]}, "structures": {"about": "Positions in Å of the reacting groups and the atoms that hold them, with the vacuum along +z. The minima and saddles are r²SCAN+rVV10's. The slab is periodic in its plane, so two bonded atoms may be printed a cell apart.", "the path's start": "Si33 0.02 5.41 12.48; Si36 2.73 2.73 12.26; Si41 4.15 6.73 13.78; Ge48 1.57 4.11 13.83; Si49 3.50 5.02 15.29; Si52 4.96 3.11 14.97; Si56 0.53 2.22 14.93; F80 4.56 5.52 16.48; F81 2.28 5.21 16.53; H82 1.00 5.46 16.55; O83 -0.02 5.75 16.70; H84 -0.64 5.21 16.18; H85 -0.15 6.70 16.44", "the saddle": "Si33 -0.02 5.39 12.42; Si36 2.74 2.79 12.30; Si41 4.19 6.70 13.86; Ge48 1.48 4.12 13.83; Si49 4.00 5.01 15.55; Si52 5.13 3.02 14.99; Si56 0.50 2.21 14.91; F80 5.15 5.53 16.59; F81 2.85 4.95 16.73; H82 1.33 5.68 16.82; O83 0.55 5.73 16.22; H84 1.01 5.29 15.28; H85 0.28 6.68 16.10", "the path's end": "Si33 -0.08 5.47 12.41; Si36 2.74 2.71 12.20; Si41 4.21 6.74 13.86; Ge48 1.31 3.95 13.62; Si49 3.99 5.10 15.61; Si52 5.09 3.08 15.00; Si56 0.51 2.18 14.98; F80 5.05 5.60 16.72; F81 2.69 5.02 16.58; H82 0.84 5.33 16.47; O83 -0.06 5.40 16.14; H84 2.30 4.90 14.34; H85 -0.58 5.80 16.85"}, "notes_on_the_results": {"doubts": ["The path's start lies 0.85 eV above the adsorbed complex. No path up to it was converged, so a higher saddle may lie there.", "At the path's start F81–H82 parted already. No saddle was located for that, and one may lie higher."]}, "run_times": ["r²SCAN+rVV10 relaxation, with the learned potential PET-MAD choosing the steps, 9 runs (80 to 85 atoms): 33 to 295 s each on 16 vCPUs (AMD EPYC, AMD EPYC 9755, Intel Xeon, Intel Xeon 6975P-C).", "r²SCAN+rVV10 single point, with a search for lower electronic states, 12 runs (80 to 85 atoms): 56 to 140 s each on 16 vCPUs (AMD EPYC, Intel Xeon).", "search for the step's paths with the learned potential PET-MAD and D3(BJ) (85 atoms): 2,367 s on 16 vCPUs (AMD EPYC).", "starts for a second search with the learned potential PET-MAD and D3(BJ) (85 atoms): 343 s on 8 vCPUs (AMD EPYC).", "searches for saddles and their ends with a learned potential, and not DFT (85 atoms): 35 s on one shared H100.", "single points on a second search's paths with the learned potential PET-MAD and D3(BJ) (85 atoms): 69 s on 4 vCPUs (AMD EPYC).", "r²SCAN+rVV10 relaxation of a molecule in the DFT code, with the learned potential PET-MAD choosing the steps, 3 runs (2 to 3 atoms): 11 to 19 s each on 8 vCPUs (AMD EPYC, Intel Xeon).", "r²SCAN+rVV10 single point of a molecule in the DFT code, with a search for lower electronic states, 3 runs (2 to 3 atoms): 12 to 32 s each on 8 vCPUs (AMD EPYC, Intel Xeon).", "r²SCAN+rVV10 search for saddles and their ends in the DFT code, with the learned potential PET-MAD choosing the steps (85 atoms): 1,583 s on 16 vCPUs (AMD EPYC 9755).", "search for the lowest product with the learned potential PET-MAD and D3(BJ), 2 runs (82 to 85 atoms): 117 to 213 s each on 16 vCPUs (AMD EPYC, Intel Xeon).", "first guesses at the step's saddles with the learned potential PET-MAD and D3(BJ) (82 atoms): 321 s on 16 vCPUs (AMD EPYC).", "relaxations with a learned potential, and not DFT (82 atoms): 15 s on one shared H100.", "checks of the proposed structures with the learned potential PET-MAD and D3(BJ) (82 atoms): 20 s on 8 vCPUs (Intel Xeon).", "rev-vdW-DF2 single point of a molecule in the DFT code, with a search for lower electronic states, 3 runs (2 to 3 atoms): 9 to 23 s each on 8 vCPUs (AMD EPYC, Intel Xeon).", "RPBE single point of a molecule in the DFT code, with a search for lower electronic states, 3 runs (2 to 3 atoms): 6 to 9 s each on 8 vCPUs (AMD EPYC, Intel Xeon).", "HSE06-D3(BJ) single point of a molecule in the DFT code, with a search for lower electronic states, 3 runs (2 to 3 atoms): 12 to 28 s each on 8 vCPUs (AMD EPYC, Intel Xeon).", "ωB97M-V single point of a molecule in the DFT code, with a search for lower electronic states, 3 runs (2 to 3 atoms): 30 to 47 s each on 8 vCPUs (AMD EPYC, Intel Xeon).", "rev-vdW-DF2 single point, with a search for lower electronic states (80 atoms): 38 s on 16 vCPUs (AMD EPYC).", "RPBE single point, with a search for lower electronic states (80 atoms): 64 s on 16 vCPUs (Intel Xeon).", "HSE06-D3(BJ) single point, with a search for lower electronic states (80 atoms): 15 s on one H200.", "ωB97M-V single point, with a search for lower electronic states (80 atoms): 33 s on one H200.", "rev-vdW-DF2 single points on 4 structures in the DFT code, with a search for lower electronic states (85 atoms): 244 s on 16 vCPUs (Intel Xeon).", "RPBE single points on 4 structures in the DFT code, with a search for lower electronic states (85 atoms): 210 s on 16 vCPUs (Intel Xeon).", "HSE06-D3(BJ) single points on 4 structures in the DFT code, with a search for lower electronic states (85 atoms): 2,002 s on 16 vCPUs (AMD EPYC).", "ωB97M-V single points on 4 structures in the DFT code, with a search for lower electronic states (85 atoms): 9,590 s on 16 vCPUs (Intel Xeon).", "r²SCAN+rVV10 force constants by finite differences in the DFT code, 5 runs (80 to 85 atoms): 579 to 1,233 s each on 16 vCPUs (AMD EPYC, Intel Xeon).", "r²SCAN+rVV10 force constants by finite differences in the DFT code, 3 runs (2 to 3 atoms): 25 to 61 s each on 8 vCPUs (AMD EPYC, Intel Xeon)."]}